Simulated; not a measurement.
{"formula": "CsAuI2Br2", "space_group": "P2_1/c", "property": "refractive index and optical absorption", "method": {"name": "r²SCAN+rVV10 by independent particles, moved to HSE06's gap, without excitons, local fields, phonons or spin–orbit coupling", "program": "dft", "known_error": "In our tests on 54 crystals with direct gaps over 1.2 eV, it missed the refractive index measured below the gap by 3% on average, while Abbe numbers were about a quarter too high, and absorption near the edge was often only half the measured."}, "notes": ["If p, d or f levels of Au and I form a band edge, spin–orbit coupling mixes them, which can brighten a weak or forbidden transition, though not one that parity forbids, and can shrink the spread between polarisations.", "The onsets share the error of HSE06's gap. In our one test on a compound with trivalent Cu, Ag or Au, the mixed-valent AgO, HSE06's gap was a few tenths of an eV narrower than the measured one, though it often overstates other metals' gaps between d levels.", "The remaining notes are on the crystal's structure and ground state.", "In our tests on compounds of Rh, Ir, Pd, Pt or Au with oxygen or a halogen, the gap in r²SCAN+rVV10 was typically 30 to 50% narrower than HSE06's, which may itself be too wide.", "With spin–orbit coupling a gap in r²SCAN+rVV10 is usually too narrow, so it needn't be nearer the real one than the gap without."], "caution": "Some of these results are doubtful; see the notes after them.", "structure": {"cell": {"a": 7.645, "b": 6.5, "c": 10.535, "beta": 119.97}, "sites": [["Cs", "2a", 0, 0, 0], ["Au", "2d", 0.5, 0, 0.5], ["I", "4e", 0.4482, 0.1845, 0.8231], ["Br", "4e", 0.1312, 0.524, 0.8876]], "relaxed_in": "r²SCAN+rVV10", "starting_structure": "a calculated one, made by putting other elements into a structure from the Materials Project or the Crystallography Open Database and relaxing it with the learned potential PET-OMat"}, "values": {"refractive_index_at_long_wavelengths": 2.46, "electronic_permittivity": 6.05, "refractive_index_at_589_nm": 2.56, "refractive_index_at_589_nm_by_polarisation": {"along c": 1.91, "along b": 2.66, "perpendicular to the bc plane": 3.39}, "birefringence_at_long_wavelengths": 0.275, "birefringence_at_589_nm": 1.479, "abbe_number": null, "onset_of_direct_absorption_at_1_per_μm_eV": 1.75, "onset_above_band_gap_eV": 0.08, "onset_of_direct_absorption_at_10_per_μm_eV": 1.81, "direct_absorption_at_589_nm_per_μm": 30, "efficiency_of_an_ideal_solar_cell_0.5_μm_thick_by_direct_absorption_percent": 26.4}, "ground_state": {"method": "r²SCAN+rVV10", "program": "dft", "energy_above_hull_meV_per_atom": 7, "magnetic_order": "none"}, "notes_on_the_results": {"notes": ["Every transition is moved up by 0.53 eV, which makes the least direct gap 1.75 eV, as in HSE06. The band gap in HSE06 is 1.67 eV, and without phonons nothing is absorbed between the two.", "The transition across r²SCAN+rVV10's least direct gap, at Γ, is weak: its Kane energy 2|p|²/m is 0.38 eV, as a mean over polarisations. The first transition at that point whose mean Kane energy is 1 eV or more lies 2.63 eV higher. But absorption is strong just above that gap, so the transition across the least direct gap doesn't describe the edge.", "Some polarisation reaches 1 per μm at 1.75 eV, and at 1.83 eV all of them do, a spread of 0.08 eV. The first polarisation lies at 7° from c and the last nearly perpendicular to the bc plane, 87° apart.", "Up to 9 eV, the mean ε₂, smoothed by 0.1 eV, has peaks of 8.4 at 2.0 eV, 4.1 at 4.7 eV and 6.6 at 7.8 eV.", "Light of 589 nm lies above the direct gap, so the index there is the real part of a complex one, which we haven't tested and which can change fast with the wavelength. The mean index doesn't rise from 656 nm to 486, where it is 3.65 and 2.03, so it has no Abbe number.", "Sunlight (AM1.5G) offers 23.5 mA/cm² above the band gap of 1.67 eV, of which a film 500 nm thick on a mirror, with no reflection at its front, absorbs 21.0 by direct transitions. With only the radiative loss of a perfect absorber with that gap, a film's efficiency would be 26.4%.", "Spin–orbit coupling, which is left out, narrows the least direct gap by 0.14 eV, and may move the onsets by as much.", "In hindsight, the test on AgO probably shows no error of HSE06's."]}, "run_times": {"this_property": ["HSE06 single point with band energies (12 atoms, 36 k-points, bands at 6 k-points): 38 s on 32 vCPUs (Intel Xeon).", "r²SCAN+rVV10 single point with independent-particle optics (12 atoms, 36 k-points, 18-point k-mesh for the optics, 153 bands, k·p interpolation between the k-points): 1.9 min on 4 vCPUs (Intel Xeon).", "r²SCAN+rVV10 single point with independent-particle optics (12 atoms, 36 k-points, 1 k-point for the optics, 21 empty bands): 60 s on 4 vCPUs (Intel Xeon).", "Together these used 32 vCPU-minutes."]}}